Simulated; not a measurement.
{"fragment": "CH2CH2I", "formula": "C2H4I", "covered_by": "(MeCp)*, 3 in the cell, or 1.9 a nm²", "abbreviations": {"MeCp": "methylcyclopentadienyl, C6H7"}, "face": "Ru(0001)", "about": "Part of a network of reactions for the thermal atomic layer deposition of Ru on itself. The slab was cut from the crystal at rev-vdW-DF2's lattice (a = 2.711, c = 4.276 Å), and is 6.4 Å thick, with its lowest 50% of atoms held. In rev-vdW-DF2's tests of this slab with Cl, CO and an adatom, a finer k-mesh than the energies' moved an energy of adsorption by up to 0.01 eV (0.5%), a wider cell (where the site was the same) by 0.01 eV (0.6%), and more held layers by 0.07 eV (3.3%), where the percentages are of those energies' mean size.", "method": "Plane-wave PAW DFT in our DFT code. rev-vdW-DF2 made the structures and vibrations, from starts that learned potentials proposed, and r²SCAN+rVV10, optB88-vdW and RPBE are single points on those structures. optB88-vdW is close kin to rev-vdW-DF2, so their agreement shows little. RPBE has no dispersion, so it binds large fragments too weakly, to the slab and to each other. A star marks what is adsorbed. Energies are electronic, with no zero-point energy unless they say so. PET-MAD ran with D3 dispersion. The slab is Ru100, with its lowest 50 atoms held, in a cell of 1.59 nm² by 22.5 Å, with a dipole correction. Its k-mesh is 2×2 shifted for structures and 3×3 shifted for energies, which are extrapolated from a Gaussian smearing of 0.2 eV. Each energy had a search for lower electronic states. rev-vdW-DF2's also tested for a magnet, and the other methods have spin only where it found one. In a bond or a structure the slab's atoms are marked (s) and the layer's (l), and z is from the slab's highest atom under the layer alone. Atoms count as bonded within 1.22 times the sum of their covalent radii plus 0.1 Å, and hollows of different stacking aren't told apart. Wavenumbers are with the slab held still, so by the reduced mass the stretch of a bond to one of its atoms is too low, by up to about half where that atom is much the lighter. The layer is held still too, so the stretch of a heavy atom's bond to one of its light atoms can be several times too low. The layer's copies are spectators, and whatever the equation names is added to them. Every structure has that same count, which stay whole on the slab but are arranged anew, and its energy is taken against the layer alone, as its own search arranged it, which needn't be the lowest way. What is added can squeeze the spectators into the rest of a small cell, which can cost more than on a wide face at this coverage. Only a metal atom that is added, bare or in a complex, may bond to spectators, and not if one of its ligands is their like. Any other bond to one counts as another species, and so as another step. Whether such a layer would form, or last at a process's temperature, isn't tested here.", "the_layer_alone_in_rev-vdW-DF2": {"copies_by_their_bonds": {"C to 1 Ru (×5)": 2, "C to 1 Ru (×4); C to 2 Ru": 1}}, "known_errors": ["Against 9 binding energies of H, O and small molecules on Ru, Rh and Ir, derived from measurements, the mean absolute error was 0.33 eV (29% of the mean size) in rev-vdW-DF2, 0.49 (43%) in r²SCAN+rVV10, 0.33 (29%) in optB88-vdW and 0.29 (25%) in RPBE. In rev-vdW-DF2, all of them were too strong. RPBE's error is mostly that of NH₃ and two alkanes, which it binds too weakly or not at all. In rev-vdW-DF2, 7 differences between them of over 0.2 eV (0.61 on average) were 25% off, and 100% had the right sign. So rev-vdW-DF2 missed our pass mark (0.2 eV and 25%, with differences under 50% off and 85% right in sign). Trends between faces are barely tested. No measured case had a halogen, a precursor or a large ligand, or was on Mo or a compound.", "That check is of clean faces. Among spectators only two values were checked, water's binding among O on Ru and CO's barrier to burning among O on Rh (with 0.44 of a layer, against the measured 0.5), and the mean absolute error was 0.18 eV (20% of the mean size) in rev-vdW-DF2, 0.33 (37%) in r²SCAN+rVV10, 0.18 (21%) in optB88-vdW and 0.27 (30%) in RPBE. These are too few for a pass.", "A lower arrangement may exist. A fragment that is no step's reactant has seldom had such a start.", "Of 161 random states and tops on covered faces, a search twice as long from another seed found one lower by over 0.1 eV for 29 (18%), by 1.12 eV at most, and only a higher one for 25. It found one for 1 of the 2 that had none.", "In 14 random cases with no spin in the narrower cells, VASP's r²SCAN+rVV10 gave the saddles' heights over their two ends within 0.008 eV of this program's on average (1.0% of their mean size), and 0.04 eV at worst."], "search": "The learned potential PET-MAD relaxed 69 starts, and then 48 changes to the lowest. Some were set aside, as it broke up (21 starts); it bonded to a spectator (6 starts). Another learned potential relaxed the lowest again. DFT relaxed 4 of the proposed structures.", "reaction": "2 CH4(g) + HI(g) → CH2CH2I* + 2.5 H2(g)", "its_energy_eV": {"covered": {"rev-vdW-DF2": 0.76, "r²SCAN+rVV10": 0.79, "optB88-vdW": 0.69, "RPBE": 2.23, "range": "1.54 eV, 138% of their mean size (0.10 eV without RPBE)", "signs": "agree"}}, "in_rev-vdW-DF2": {"bonded": "C to 1 Ru; I to 1 Ru", "bonds_to_the_slab_Å": {"C1–Ru(s)": [2.18], "I7–Ru(s)": [2.65]}, "own_bonds_Å": {"C1–H2": 1.1, "C1–H3": 1.11, "C1–C4": 1.49, "C4–H5": 1.1, "C4–H6": 1.1, "C4–I7": 2.28}, "bader_charge_e": -0.24, "bader_charges_e": {"C1": -0.17, "H2": -0.02, "H3": -0.01, "C4": -0.11, "H5": 0.03, "H6": 0.02, "I7": 0.02}, "work_function_eV": {"the_layer_alone": 3.84, "with_it": 3.67}, "wavenumbers_cm-1": "22 45 77 114 159 248 349 410 526 763 925 966 1008 1088 1190 1346 1386 2841 2929 2933 3001", "to_the_nearest_spectators_Å": ["H2–H(l) 2.44", "H3–H(l) 2.52", "I7–H(l) 3.11"], "structure_Å": "C1 0.00 0.00 2.12; H2 -1.00 -0.32 2.45; H3 0.06 1.10 2.28; C4 1.05 -0.60 2.99; H5 2.07 -0.23 2.79; H6 0.84 -0.63 4.07; I7 1.30 -2.81 2.51; Ru(s) 0.14 -0.20 -0.05; Ru(s) 1.52 -2.55 -0.11; H(l) -3.41 -0.36 2.81; H(l) 0.19 3.59 2.56; H(l) -1.20 -4.67 2.52"}, "notes": ["On the clean face it relaxed to C2H4* + I*.", "Some of the clean face's values are from a cell of another width."], "doubts": ["Some of these results are doubtful; see the notes after them."], "notes_on_the_results": {"doubts": ["In rev-vdW-DF2 3 of 4 starts of CH2CH2I* didn't stay as they were. The lowest of those became C2H4* + I*, 1.93 eV below the given state, which may be short-lived."]}, "run_times": ["a search for a fragment's layers with the learned potential PET-MAD (217 atoms): 6,153 s on 16 vCPUs (AMD EPYC).", "anneals by molecular dynamics, and relaxations with a learned potential, and not DFT (139 atoms): 61 s on one shared H100.", "relaxations with a learned potential, and not DFT, 2 runs (139 to 146 atoms): 2 s each on one shared H100.", "rev-vdW-DF2 relaxation of a slab in our DFT code, 8 runs (139 to 146 atoms): 289 to 1,651 s each on 16 vCPUs (AMD EPYC, Intel Xeon).", "rev-vdW-DF2 single point on a slab in our DFT code, with a search for lower electronic states, 4 runs (139 to 146 atoms): 71 to 1,580 s each on 16 vCPUs (AMD EPYC, Intel Xeon).", "a search for a fragment's poses with the learned potential PET-MAD (107 atoms): 1,117 s on 16 vCPUs (AMD EPYC).", "a search for a fragment's poses among spectators with the learned potential PET-MAD (146 atoms): 1,273 s on 16 vCPUs (Intel Xeon).", "r²SCAN+rVV10 single point on a slab in our DFT code, with a search for lower electronic states, 2 runs (139 to 146 atoms): 377 to 394 s each on 16 vCPUs (AMD EPYC, Intel Xeon).", "optB88-vdW single point on a slab in our DFT code, with a search for lower electronic states, 2 runs (139 to 146 atoms): 129 to 137 s each on 16 vCPUs (AMD EPYC, Intel Xeon).", "RPBE single point on a slab in our DFT code, with a search for lower electronic states, 2 runs (139 to 146 atoms): 64 to 100 s each on 16 vCPUs (AMD EPYC).", "rev-vdW-DF2 force constants of an adsorbate by finite differences in our DFT code, 2 runs (146 atoms): 873 to 1,936 s each on 16 vCPUs (Intel Xeon)."]}